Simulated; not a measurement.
{"formula": "TlSr2YCu2O7", "space_group": "P4/mmm", "property": "electronic permittivity and Born charges", "method": {"name": "HSE06 perturbation theory, with the ions held, on the structure from r²SCAN, in its magnetic order", "program": "dft", "known_error": "In our tests of HSE06 on 15 magnetic insulators, beside four in which it gave no value or didn't finish, the electronic permittivity was typically 6% from the measured one, and no crystal's mean error was much over 10%, except in two compounds of Eu, whose values were 20 and 51% too high."}, "notes": ["The indices and the reflectance, at normal incidence, hold well below the gap and above the vibrations, and the polarisability is by Clausius and Mossotti's relation. A single permittivity is a mean over directions, and the single index and the reflectance follow from the mean electronic permittivity. The principal indices are listed lowest first, and the birefringence is their spread.", "Tensors have x along a and y in the plane of a and b, and a Born tensor is that of the atom at its site's listed position, with a row for each direction of the field. An element's sites are numbered in the structure's order.", "The values leave out spin–orbit coupling.", "The remaining notes are on the crystal's structure and ground state.", "r²SCAN can choose the wrong magnetic order, or give one to a crystal that really has none."], "caution": "Some of these results are doubtful; see the notes after them.", "structure": {"cell": {"a": 3.79, "c": 11.993}, "sites": [["Tl", "1a", 0, 0, 0], ["Sr", "2h", 0.5, 0.5, 0.2075], ["Y", "1d", 0.5, 0.5, 0.5], ["Cu", "2g", 0, 0, 0.3639], ["O", "1c", 0.5, 0.5, 0], ["O", "2g", 0, 0, 0.1735], ["O", "4i", 0, 0.5, 0.3792]], "relaxed_in": "r²SCAN", "starting_structure": "a calculated one from the Materials Project"}, "values": {"electronic_permittivity": 4.98, "refractive_index": 2.23, "principal_refractive_indices": [2.231, 2.231, 2.232], "birefringence": 0.001, "reflectance_below_the_gap": 0.145, "electronic_polarisability_Å3_per_formula_unit": 23.5, "electronic_permittivity_tensor": [[4.98, 0, 0], [0, 4.98, 0], [0, 0, 4.98]], "born_charges_e": [{"site": "Tl", "mean": 3.08, "tensor": [[3.42, 0, 0], [0, 3.42, 0], [0, 0, 2.38]]}, {"site": "Sr", "mean": 2.49, "tensor": [[2.39, 0, 0], [0, 2.39, 0], [0, 0, 2.7]]}, {"site": "Y", "mean": 4.09, "tensor": [[3.78, 0, 0], [0, 3.78, 0], [0, 0, 4.71]]}, {"site": "Cu", "mean": 1.96, "tensor": [[2.34, 0, 0], [0, 2.34, 0], [0, 0, 1.19]]}, {"site": "O1", "mean": -2.63, "tensor": [[-3.0, 0, 0], [0, -3.0, 0], [0, 0, -1.89]]}, {"site": "O2", "mean": -2.04, "tensor": [[-1.92, 0, 0], [0, -1.92, 0], [0, 0, -2.27]]}, {"site": "O3", "mean": -2.34, "tensor": [[-2.07, 0, 0], [0, -2.84, 0], [0, 0, -2.11]]}]}, "ground_state": {"method": "r²SCAN", "program": "dft", "energy_above_hull_meV_per_atom": 0, "magnetic_order": "antiferromagnetic"}, "notes_on_the_results": {"notes": ["Those differ slightly, which adds to the error of any difference between the runs, and can by itself fail a check.", "The field's first k-mesh was too coarse, so HSE06's response is from a finer one.", "Where the gap without exact exchange is narrow or closed, as it is here, HSE06's electronic permittivity can be far off.", "The structure's stability wasn't tested in HSE06. In r²SCAN a vibration at Γ is imaginary, at 109i cm⁻¹.", "The remaining notes are on the crystal's structure and ground state.", "Without a U, the gap in r²SCAN of a compound with moments on an open d shell can be several times too narrow."]}, "run_times": {"this_property": ["HSE06 single point (26 atoms, 32 k-points, spin-polarised): 61 s on 16 vCPUs (AMD EPYC).", "HSE06 DFPT permittivity and Born charges with their ground state (26 atoms, 32 k-points, spin-polarised): 26 min on 32 vCPUs (AMD EPYC).", "PBEsol+U single point, 3 runs (26 atoms, spin-polarised): from 24 s (32 k-points) to 39 s (128 k-points) on 4 vCPUs (AMD EPYC), summing to 89 s.", "PBEsol+U search for the lowest filling of the orbitals (26 atoms, 8 k-points, spin-polarised, light settings): 16 s on 4 vCPUs (AMD EPYC).", "PBEsol+U single point with band energies, 2 runs (26 atoms, 128 k-points, spin-polarised): 20 s (bands at 55 k-points) and 27 s (bands at 24 k-points) on 16 vCPUs (AMD EPYC).", "HSE06 DFPT permittivity and Born charges with their ground state (26 atoms, 147 k-points, further k-points of its own for the field's response, spin-polarised): 38 min on 32 vCPUs (AMD EPYC).", "Together these used 35 vCPU-hours."]}}